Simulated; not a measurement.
{"formula": "Gd3ReO8", "space_group": "P2_1/c", "property": "a calculation that gave no result", "of": {"calculation": "magnetocrystalline anisotropy", "settings": {"functional": "r2SCAN", "self-consistent": true}}, "method": {"name": "magnetocrystalline anisotropy, for the crystal as relaxed in r²SCAN", "program": "dft"}, "notes": ["The remaining notes are on the crystal's structure and ground state.", "The gap in r²SCAN is typically 20 to 30% too narrow, by our tests.", "r²SCAN can choose the wrong magnetic order, or give one to a crystal that really has none."], "caution": "The crystal's structure or ground state is in some doubt; see the notes after the results.", "structure": {"cell": {"a": 7.292, "b": 6.059, "c": 14.582, "beta": 111.15}, "sites": [["Gd", "4e", 0.0962, 0.2412, 0.2012], ["Gd", "4e", 0.1611, 0.2016, 0.4455], ["Gd", "4e", 0.3939, 0.6892, 0.3334], ["Re", "4e", 0.3211, 0.7452, 0.0903], ["O", "4e", 0.0892, 0.6966, 0.9815], ["O", "4e", 0.1468, 0.0279, 0.8413], ["O", "4e", 0.1688, 0.6505, 0.1693], ["O", "4e", 0.1867, 0.528, 0.827], ["O", "4e", 0.2497, 0.0417, 0.0957], ["O", "4e", 0.3771, 0.051, 0.5895], ["O", "4e", 0.4699, 0.2047, 0.7885], ["O", "4e", 0.4748, 0.699, 0.5205]], "relaxed_in": "r²SCAN", "starting_structure": "a measured one from the Crystallography Open Database"}, "ground_state": {"method": "r²SCAN", "program": "dft", "energy_above_hull_meV_per_atom": 0, "magnetic_order": "antiferromagnetic", "kind_of_order_is_decided_in_this_method": false}, "notes_on_the_results": {"notes": ["The anisotropy is not settled, since the spins' response to spin–orbit coupling comes out unstable. An unstable response may be the method's fault, or the calculated collinear order may be no minimum.", "The remaining notes are on the crystal's structure and ground state.", "Learned potentials relaxed some other structures of this formula and put them higher, and DFT didn't calculate them, so one may still be lower.", "The magnetic order is undecided, since the lowest states are too close to rank with confidence."]}, "run_times": {"this_calculation": ["r²SCAN single point with force-theorem magnetic anisotropy, stopped by an error, 3 runs (48 atoms, 18 k-points, spin-polarised): 5.1 to 21 min each on 16 vCPUs, summing to 32 min."]}}